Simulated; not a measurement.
{"formula": "MnFe3Nb8O24", "space_group": "P1", "property": "effective masses", "method": {"name": "r²SCAN+U without spin–orbit coupling or phonons, as the bare bands' conductivity masses, averaged over each edge's carriers at 300 K", "program": "The DFT code and BoltzTraP2 26.3.1"}, "notes": ["A carrier's mass is the harmonic mean over directions.", "The distance to the next band is the least at one k-point, among the states within 0.1 eV of the edge.", "A density-of-states mass is that of one band with both spins which would hold as many carriers.", "The moments are held in their order, which a real crystal may have lost at 300 K. Another order, even of nearly the same energy, can halve or double a heavy mass.", "Values are capped at 50 mₑ. A heavier mass is only rough, and the interpolation's noise can make it far too light.", "These masses can depend strongly on the U, and with the same U two codes differed by a quarter in one of our tests. Real carriers in such a crystal may hop as small polarons, which are left out.", "Coordinates of k are in the reciprocal axes of the conventional cell.", "The remaining notes are on the crystal's structure and ground state.", "The crystal's structure is within 0.1 Å of space group P2.", "In our tests on oxides, the gap in r²SCAN with a U missed measured ones by 0.5 eV on average, and was about as often too wide as too narrow.", "r²SCAN+U can choose the wrong magnetic order, or give one to a crystal that really has none.", "With a U, an order of the d orbitals can distort a crystal far more than it really does."], "caution": "Some of these results are doubtful; see the notes after them.", "values": {"electron_mass_mₑ": 6.5, "electron_masses_by_direction_mₑ": {"at 4° from b": 3.6, "at 30° from the normal to the bc plane": 8.2, "at 11° from [101]": 17}, "electron_density_of_states_mass_mₑ": 3.9, "effective_density_of_conduction_states_at_300_K_per_cm3": 1.9e+20, "conduction_bottom_at": "near k = (−0.08, 0.02, 0.21)", "distance_to_the_next_conduction_band_of_its_spin_eV": 0.0, "distance_to_the_conduction_bottom_of_the_other_spin_eV": 0.11, "hole_mass_mₑ": 33, "hole_masses_by_direction_mₑ": {"at 3° from the normal to the bc plane": 20, "at 3° from b": 25, "along c": "over 50"}, "hole_density_of_states_mass_mₑ": 8.7, "effective_density_of_valence_states_at_300_K_per_cm3": 6.5e+20, "valence_top_at": "near k = (−0.08, 0.02, 0.21)", "distance_to_the_next_valence_band_of_its_spin_eV": 0.01, "distance_to_the_valence_top_of_the_other_spin_eV": 1.23}, "structure": {"cell": {"a": 5.055, "b": 5.764, "c": 14.359, "alpha": 89.84, "beta": 89.79, "gamma": 89.89}, "sites": [["Mn", "1a", 0, 0, 0], ["Fe", "1a", 0.495, 0.1617, 0.5007], ["Fe", "1a", 0.5007, 0.6569, 0.0009], ["Fe", "1a", 0.9952, 0.4944, 0.5006], ["Nb", "1a", 0.0001, 0.0082, 0.6602], ["Nb", "1a", 0.4968, 0.6458, 0.3396], ["Nb", "1a", 0.4978, 0.1427, 0.8377], ["Nb", "1a", 0.499, 0.1465, 0.1622], ["Nb", "1a", 0.5008, 0.645, 0.6604], ["Nb", "1a", 0.9968, 0.0116, 0.3401], ["Nb", "1a", 0.9977, 0.5111, 0.162], ["Nb", "1a", 0.9988, 0.5084, 0.8378], ["O", "1a", 0.146, 0.2167, 0.4193], ["O", "1a", 0.1525, 0.7084, 0.0811], ["O", "1a", 0.1715, 0.1991, 0.7544], ["O", "1a", 0.1725, 0.7013, 0.7434], ["O", "1a", 0.1745, 0.7282, 0.4025], ["O", "1a", 0.1787, 0.2278, 0.0987], ["O", "1a", 0.3186, 0.4244, 0.9013], ["O", "1a", 0.3245, 0.9559, 0.2562], ["O", "1a", 0.325, 0.4565, 0.2452], ["O", "1a", 0.3251, 0.9329, 0.596], ["O", "1a", 0.3441, 0.449, 0.5806], ["O", "1a", 0.3521, 0.9367, 0.9185], ["O", "1a", 0.6463, 0.4402, 0.4193], ["O", "1a", 0.6498, 0.9455, 0.0818], ["O", "1a", 0.6716, 0.452, 0.7539], ["O", "1a", 0.6721, 0.9516, 0.7431], ["O", "1a", 0.6744, 0.9295, 0.4023], ["O", "1a", 0.6757, 0.4325, 0.0972], ["O", "1a", 0.8181, 0.2238, 0.9003], ["O", "1a", 0.8244, 0.7026, 0.2559], ["O", "1a", 0.8255, 0.7221, 0.596], ["O", "1a", 0.8257, 0.203, 0.2446], ["O", "1a", 0.8441, 0.2063, 0.5804], ["O", "1a", 0.8441, 0.7078, 0.9176]], "relaxed_in": "r²SCAN+U (U = 1.7 eV on Mn and 2.5 eV on Fe)", "starting_structure": "a calculated one from the Materials Project"}, "ground_state": {"method": "r²SCAN+U", "program": "dft", "energy_above_hull_meV_per_atom": 0, "magnetic_order": "ferrimagnetic", "kind_of_order_is_decided_in_this_method": false}, "notes_on_the_results": {"notes": ["Holes, whose edge lies at a point near k = (−0.08, 0.02, 0.21): 20.5 mₑ at 3° from the normal to the bc plane, 24.8 at 3° from b and 920 along c, with a harmonic mean of 33.3. Their density-of-states mass, that of one band with both spins which would hold as many carriers as all their valleys do, is 8.73 mₑ. At the edge's own wavevector, the next band of its spin lies 0.07 eV lower. Among the states within 0.1 eV of the edge, that vertical distance falls to about 0.01 eV. The other spin's edge lies about 1.23 eV lower.", "The remaining notes are on the crystal's structure and ground state.", "The crystal's relaxation began in space group P2 with 36 atoms in the primitive cell, and didn't keep that symmetry.", "The magnetic order is undecided, since the lowest states are too close to rank with confidence.", "The gap depends on the order: in r²SCAN+U and on the same k-points, another state, with opposed spins and no net moment, has a gap that is 0.09 eV wider."], "on_the_method": {"known_error": "We have no test on magnets or on bands as narrow as its electrons' and holes', whose masses depend strongly on the functional and the U, and whose real carriers often hop as small polarons."}}, "run_times": {"this_property": ["r²SCAN+U single point with band energies, 9 runs (36 atoms, 96 k-points, spin-polarised): from 95 s (bands at 1 k-point) to 4.4 min (bands at 160 k-points) on 16 vCPUs (AMD EPYC), summing to 28 min.", "BoltzTraP2, band interpolation and Boltzmann transport (36 atoms, 20 bands, 355 irreducible k-points): 8 s on 4 vCPUs (AMD EPYC).", "Together these used 7.6 vCPU-hours."]}}